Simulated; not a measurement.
{"formula": "HfVIrAl", "space_group": "F-43m", "property": "Mössbauer parameters", "of": {"nucleus": "193Ir"}, "method": {"name": "r²SCAN", "program": "dft", "known_error": "In our tests its isomer shifts missed 7 measured ones by 0.12 mm/s on average, of a range of 2.5, but none was in an alloy."}, "notes": ["The parameters are for atoms at rest. They are calculated with harder PAW data than usual. Velocities are for the γ ray of 73 keV.", "The hyperfine field rests on the calculated magnetic order, leaves out its orbital and dipolar parts, which can be as large, and isn't given as a value. It has hardly been tested at this nucleus, and may be several times off.", "The isomer shift is against Ir metal, from the density at the nucleus by a straight line that is fitted to the measured shifts of 7 sites. So few sites make the known error itself unsure, and five of them are complex ions, which we calculated in salts of our own choice.", "The values leave out spin–orbit coupling.", "The remaining notes are on the crystal's structure and ground state.", "In an intermetallic compound, boride, carbide or silicide of a transition metal, the gap in r²SCAN can be too wide as well as too narrow.", "r²SCAN can choose the wrong magnetic order, or give one to a crystal that really has none."], "structure": {"cell": {"a": 6.33}, "sites": [["Hf", "4a", 0, 0, 0], ["V", "4c", 0.25, 0.25, 0.25], ["Ir", "4d", 0.75, 0.75, 0.75], ["Al", "4b", 0.5, 0.5, 0.5]], "relaxed_in": "r²SCAN", "starting_structure": "a calculated one from the Alexandria database"}, "values": {"sites": {"Ir": {"isomer_shift_mm_per_s": 0.55, "quadrupole_splitting_mm_per_s": 0, "contact_hyperfine_field_T": null}}}, "ground_state": {"method": "r²SCAN", "program": "dft", "energy_above_hull_meV_per_atom": 0, "magnetic_order": "ferromagnetic"}, "notes_on_the_results": {"notes": ["At Ir the calculation gives a contact hyperfine field of −72.9 T, counted as positive along the crystal's net spin moment.", "By Löwdin's projections, Ir's d orbitals hold 7.98 electrons. These counts move charge from anions to cations, so they compare only between sites with like neighbours, and to about 0.03 electron."]}, "run_times": {"this_property": ["r²SCAN single point with electric field gradients (4 atoms, 9×9×9 k-mesh, spin-polarised, 800 eV cutoff): 23 s on 4 vCPUs (AMD EPYC).", "r²SCAN single point (4 atoms, 9×9×9 k-mesh, spin-polarised): 17 s on 4 vCPUs (AMD EPYC).", "Together these used 2.7 vCPU-minutes."]}}